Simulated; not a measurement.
{"material": "amorphous SiO₂/largely crystalline HfO₂ with an oxide layer of 75% P and 25% Zr", "family": "dipole layers between amorphous silica and largely crystalline hafnia", "design": {"dopant": "Zr", "codopant": "P", "share": 75}, "added_cations_1e14_per_cm2": {"P": 5.44, "Zr": 1.81}, "method": "Learned potentials made this structure. NEP89 quenched the two films, and PET-MAD relaxed them, and then, with every mass set to 25 u, melted the middle of the stack at 5000 K, held it at 3200 K for 4.5 ps, cooled it to 1400 K in 9 ps and then to 100 K, and relaxed it. r²SCAN at 500 eV (PAW, Γ point, dipole correction) then relaxed it for up to 12 steps, towards 0.12 eV/Å. Atoms tagged 0 stayed where the potentials put them, and those tagged 2 moved as one body. The undoped stacks' and crystalline oxides' values were calculated beforehand in the DFT code, with the same PAW files. A threshold shift is the vacuum step of a blank, which is the same stack with a layer of HfO₂, less this stack's. In trials with P alone, no chain of bonds joined the silica to the hafnia in 3 of 16 cells. The shift of such a cell is that of two separate faces with the oxide between them, and not of a bonded gate stack.", "check_against_measurements": "This method missed its check: for six elements, differences between mean shifts were 0.32 V off, where 0.25 was allowed and predicting no change gives 0.44. That supports a large change's direction, and not its size. The other quantities are unchecked. No measured shift was compared for P. No measured shift was compared for Zr.", "limits": "There is no silicon channel, gate metal or fixed charge, and the layer was put at the interface by hand. The potentials have no explicit long-range electrostatics. PET-MAD's energies favour large dipoles more than r²SCAN's do, so it probably exaggerates differences between layers. The slab's free faces can set its gap. The melt's height is fixed by an assumed volume for each oxide, which the added thickness mostly repeats.", "note": "This is one small glass. Its step scatters from glass to glass by 0.6 to 1.2 V, depending on the layer, so only the mean of many is a prediction. A state's shares are as the DFT code divides it among the atoms, and another division would give other shares.", "zero_of_the_shifts": "The blank only adds HfO₂ to HfO₂, which should shift nothing, yet its vacuum step lies 0.26 ± 0.05 V from that of the stack with no layer, for an unknown cause. So the zero of these shifts is unsure by about that much, and those from the blank were mostly more negative than the measured ones.", "threshold_shift_of_all_cells_V": {"mean": -0.471, "standard_error": 0.108, "cells": 128, "mean_from_the_stack_with_no_layer": -0.206}, "r2SCAN": {"vacuum_step_hafnia_less_silica_eV": -3.791, "slab_gap_eV": 1.516, "highest_filled_state_shares": {"Si": 0.04, "O": 0.95, "Hf": 0.0, "P": 0.0, "Zr": 0.0}, "lowest_empty_state_shares": {"Si": 0.0, "O": 0.47, "Hf": 0.53, "P": 0.0, "Zr": 0.0}, "threshold_shift_V": 2.631, "largest_force_left_eV_per_angstrom": 0.119, "dopants": {"P": {"effective_coordination_number": 3.94, "oxygen_bond_angstrom": 1.537, "share_of_its_oxygens_on_Si": 0.12, "share_of_its_oxygens_on_Hf": 0.67}, "Zr": {"effective_coordination_number": 4.9, "oxygen_bond_angstrom": 2.068, "share_of_its_oxygens_on_Si": 0.17, "share_of_its_oxygens_on_Hf": 0.42}}, "Si_O_Si_bridges": 46, "oxygens_on_one_Si": 5, "O_O_bonds": 0}, "structure_from_the_learned_potentials": {"cell_angstrom": [10.5, 10.5, 31.0], "elements": "Si Si O O Si O Si O Si Si O O O O O O Si O O Si O O Si O O O O O Si O O O O Si O O Si Si O O Si O Si Si O O Si Si O O O O O O Si O O O O O O O Si O O Si O Si Si O O Si O O O O O O Hf O Hf O O O Hf O O O O O O O Hf O O Hf O O O Hf O Hf Hf Hf Hf O Hf O Hf Hf O Hf O O O O O Hf O O Hf Hf O O Hf Hf O O O O O O O O O Hf Hf O O O Hf O Hf Hf O O O O P O P P P O P P O O O O O O Zr O O O O O Zr O O", "tags": "010100001110000111011110010011111110011000011100010101100011100111101110222111122111211111221222111121221221211221212112212121111211122211211112111111111111111111111111111", "positions_angstrom": [[4.026, 0.804, 6.46], [8.467, 4.252, 13.773], [7.85, 9.579, 5.614], [8.069, 6.511, 10.154], [6.425, 9.243, 6.371], [7.815, 1.216, 8.828], [9.622, 6.257, 6.289], [5.628, 2.714, 9.107], [4.794, 7.921, 11.849], [2.662, 2.635, 10.99], [1.352, 5.632, 11.987], [0.784, 2.546, 5.769], [5.471, 4.987, 5.82], [0.204, 5.222, 5.588], [9.85, 6.064, 7.908], [6.05, 7.833, 10.831], [7.162, 2.501, 9.613], [1.763, 9.968, 9.853], [6.724, 6.075, 7.881], [7.158, 5.441, 9.315], [10.387, 4.488, 10.087], [3.529, 3.932, 10.508], [0.373, 4.375, 11.64], [9.876, 7.841, 5.942], [8.093, 5.905, 5.779], [4.627, 9.504, 12.039], [2.8, 4.302, 5.708], [1.184, 4.244, 7.782], [7.647, 7.931, 10.853], [7.189, 2.234, 11.195], [1.559, 6.328, 9.453], [2.226, 1.985, 9.574], [7.07, 10.461, 17.466], [4.709, 4.044, 9.417], [5.723, 5.155, 10.029], [3.598, 0.368, 7.993], [8.024, 10.09, 8.737], [1.936, 6.789, 10.99], [5.26, 7.187, 13.22], [4.524, 2.376, 6.304], [1.084, 0.961, 6.072], [5.212, 10.276, 5.987], [9.383, 9.387, 6.184], [9.064, 9.692, 12.691], [9.564, 4.322, 12.575], [3.625, 1.724, 11.857], [1.238, 4.073, 6.17], [2.177, 0.593, 8.782], [4.113, 4.438, 7.961], [5.556, 1.129, 13.087], [6.049, 7.687, 5.973], [3.508, 7.139, 11.206], [2.629, 0.649, 5.591], [8.142, 9.292, 10.103], [7.011, 1.651, 12.722], [6.734, 9.429, 7.974], [9.28, 9.691, 7.789], [1.032, 0.646, 7.66], [7.858, 3.948, 9.209], [1.316, 3.065, 11.792], [2.331, 10.289, 12.447], [10.432, 10.447, 5.49], [4.257, 4.004, 6.403], [8.02, 0.381, 12.843], [7.556, 5.546, 13.959], [1.304, 9.69, 11.408], [1.096, 8.083, 11.43], [0.467, 5.274, 8.802], [3.995, 0.362, 12.722], [8.371, 8.252, 12.281], [10.287, 10.199, 11.769], [6.55, 6.152, 6.286], [5.485, 9.742, 24.698], [7.951, 8.323, 23.355], [2.936, 9.866, 24.811], [7.169, 8.487, 19.225], [6.157, 3.133, 21.564], [0.13, 1.266, 22.749], [8.692, 9.634, 18.454], [10.458, 9.893, 24.854], [9.787, 1.319, 24.501], [5.256, 4.666, 14.852], [0.187, 8.127, 22.765], [2.682, 8.276, 14.832], [9.554, 4.656, 24.368], [9.956, 3.053, 17.219], [10.052, 4.965, 19.612], [2.354, 6.736, 17.704], [5.246, 5.303, 22.58], [0.072, 4.732, 22.64], [3.047, 6.523, 24.738], [7.975, 4.471, 23.184], [5.489, 1.372, 20.841], [0.55, 2.982, 24.647], [8.42, 6.349, 24.829], [6.707, 9.927, 23.128], [9.388, 9.828, 20.479], [8.527, 4.971, 17.401], [5.791, 6.512, 19.924], [4.481, 6.441, 18.107], [5.515, 1.267, 22.892], [0.355, 8.356, 20.448], [4.19, 8.205, 24.249], [1.88, 2.978, 23.122], [5.557, 8.617, 20.394], [2.703, 8.232, 22.835], [1.592, 9.929, 23.204], [3.564, 5.409, 19.708], [4.242, 1.019, 24.502], [10.439, 1.039, 20.512], [9.505, 7.638, 19.014], [9.612, 7.998, 24.406], [0.36, 6.409, 24.71], [5.45, 8.216, 22.474], [2.78, 4.77, 22.894], [1.531, 2.826, 21.046], [5.768, 1.709, 25.51], [5.279, 4.664, 20.661], [6.67, 10.215, 21.172], [8.638, 2.929, 25.21], [6.916, 6.297, 23.311], [1.478, 5.548, 19.094], [8.026, 0.839, 23.78], [9.113, 2.623, 20.68], [4.31, 4.906, 24.403], [8.437, 2.945, 18.585], [9.645, 9.394, 14.215], [1.979, 3.622, 18.733], [9.46, 1.058, 18.7], [3.466, 2.983, 24.572], [1.285, 10.053, 21.251], [7.953, 6.319, 21.412], [1.335, 6.591, 20.876], [5.538, 6.735, 24.685], [2.72, 1.114, 22.98], [1.673, 6.433, 23.14], [8.985, 4.598, 21.199], [4.287, 8.338, 18.806], [5.998, 4.262, 25.189], [3.911, 2.764, 20.216], [1.85, 6.694, 15.755], [4.256, 10.291, 20.362], [7.728, 6.457, 18.889], [6.827, 2.776, 24.27], [4.191, 6.512, 15.98], [2.65, 4.859, 15.206], [6.822, 1.616, 19.325], [1.418, 9.038, 18.94], [2.419, 2.64, 19.78], [3.742, 0.079, 14.387], [9.373, 8.418, 15.383], [3.758, 9.335, 15.275], [4.098, 4.913, 15.765], [5.142, 8.75, 15.432], [9.769, 4.449, 16.622], [6.314, 1.234, 17.827], [4.823, 1.074, 17.936], [7.313, 4.465, 19.647], [9.524, 4.316, 15.118], [4.224, 4.436, 17.214], [1.987, 1.246, 19.301], [0.493, 5.319, 16.953], [3.103, 10.0, 18.58], [3.161, 9.822, 16.63], [9.558, 9.212, 16.69], [6.972, 2.452, 17.153], [7.641, 2.862, 13.668], [7.974, 7.846, 15.334], [6.199, 6.759, 14.859], [10.485, 7.349, 15.314], [6.392, 6.524, 17.391]]}, "structure_after_r2SCAN": {"cell_angstrom": [10.5, 10.5, 31.0], "elements": "Si Si O O Si O Si O Si Si O O O O O O Si O O Si O O Si O O O O O Si O O O O Si O O Si Si O O Si O Si Si O O Si Si O O O O O O Si O O O O O O O Si O O Si O Si Si O O Si O O O O O O Hf O Hf O O O Hf O O O O O O O Hf O O Hf O O O Hf O Hf Hf Hf Hf O Hf O Hf Hf O Hf O O O O O Hf O O Hf Hf O O Hf Hf O O O O O O O O O Hf Hf O O O Hf O Hf Hf O O O O P O P P P O P P O O O O O O Zr O O O O O Zr O O", "tags": "010100001110000111011110010011111110011000011100010101100011100111101110222111122111211111221222111121221221211221212112212121111211122211211112111111111111111111111111111", "positions_angstrom": [[4.026, 0.804, 6.46], [8.467, 4.07, 13.668], [7.85, 9.579, 5.614], [8.091, 6.475, 10.122], [6.425, 9.243, 6.371], [7.815, 1.216, 8.828], [9.622, 6.257, 6.289], [5.628, 2.714, 9.107], [4.802, 7.847, 11.732], [2.707, 2.607, 10.987], [1.328, 5.603, 11.988], [0.784, 2.546, 5.769], [5.471, 4.987, 5.82], [0.204, 5.222, 5.588], [9.85, 6.064, 7.908], [6.057, 7.848, 10.722], [7.153, 2.483, 9.607], [1.79, 9.946, 9.853], [6.724, 6.075, 7.881], [7.162, 5.414, 9.292], [10.421, 4.434, 10.068], [3.545, 3.918, 10.513], [0.404, 4.308, 11.608], [9.876, 7.841, 5.942], [8.093, 5.905, 5.779], [4.537, 9.402, 11.99], [2.8, 4.302, 5.708], [1.184, 4.244, 7.782], [7.656, 7.896, 10.781], [7.154, 2.158, 11.185], [1.532, 6.339, 9.46], [2.218, 1.975, 9.587], [6.932, 10.089, 17.286], [4.714, 4.044, 9.408], [5.737, 5.143, 10.032], [3.598, 0.368, 7.993], [8.024, 10.09, 8.737], [1.944, 6.75, 10.984], [5.321, 7.085, 13.082], [4.524, 2.376, 6.304], [1.084, 0.961, 6.072], [5.212, 10.276, 5.987], [9.383, 9.387, 6.184], [9.063, 9.582, 12.62], [9.562, 4.199, 12.498], [3.694, 1.681, 11.82], [1.238, 4.073, 6.17], [2.177, 0.593, 8.782], [4.113, 4.438, 7.961], [5.554, 0.981, 13.087], [6.049, 7.687, 5.973], [3.536, 7.018, 11.139], [2.629, 0.649, 5.591], [8.165, 9.286, 10.104], [6.994, 1.513, 12.675], [6.734, 9.429, 7.974], [9.28, 9.691, 7.789], [1.032, 0.646, 7.66], [7.866, 3.924, 9.227], [1.374, 3.03, 11.822], [2.295, 10.344, 12.454], [10.432, 10.447, 5.49], [4.257, 4.004, 6.403], [7.998, 0.242, 12.801], [7.55, 5.35, 13.904], [1.324, 9.677, 11.397], [1.195, 8.067, 11.504], [0.467, 5.274, 8.802], [3.981, 0.29, 12.68], [8.373, 8.141, 12.229], [10.288, 10.13, 11.742], [6.55, 6.152, 6.286], [5.318, 9.344, 24.514], [7.783, 7.924, 23.171], [2.768, 9.467, 24.627], [7.028, 8.11, 19.062], [6.013, 2.725, 21.369], [-0.042, 0.888, 22.572], [8.548, 9.28, 18.287], [10.291, 9.495, 24.67], [9.619, 0.92, 24.317], [5.161, 4.422, 14.568], [0.014, 7.714, 22.583], [2.653, 8.064, 14.656], [9.386, 4.258, 24.184], [9.874, 2.72, 17.066], [9.935, 4.643, 19.496], [2.279, 6.412, 17.497], [5.08, 4.893, 22.398], [-0.091, 4.342, 22.468], [2.879, 6.125, 24.555], [7.808, 4.072, 23.0], [5.347, 0.967, 20.625], [0.383, 2.584, 24.464], [8.252, 5.95, 24.645], [6.539, 9.529, 22.944], [9.237, 9.462, 20.297], [8.44, 4.611, 17.272], [5.655, 6.118, 19.728], [4.371, 6.069, 17.883], [5.347, 0.868, 22.708], [0.189, 7.956, 20.273], [4.022, 7.807, 24.066], [1.712, 2.58, 22.938], [5.412, 8.209, 20.214], [2.535, 7.834, 22.651], [1.424, 9.53, 23.021], [3.453, 5.013, 19.478], [4.074, 0.62, 24.318], [10.299, 0.658, 20.317], [9.358, 7.27, 18.842], [9.445, 7.599, 24.222], [0.192, 6.01, 24.526], [5.276, 7.816, 22.303], [2.613, 4.372, 22.71], [1.377, 2.439, 20.872], [5.6, 1.311, 25.326], [5.147, 4.274, 20.467], [6.514, 9.816, 20.995], [8.47, 2.53, 25.026], [6.748, 5.899, 23.128], [1.379, 5.204, 18.873], [7.858, 0.44, 23.596], [8.996, 2.254, 20.48], [4.142, 4.508, 24.22], [8.325, 2.575, 18.387], [9.645, 9.229, 14.149], [1.823, 3.25, 18.567], [9.351, 0.696, 18.512], [3.299, 2.584, 24.389], [1.116, 9.666, 21.085], [7.768, 5.934, 21.258], [1.235, 6.231, 20.691], [5.371, 6.336, 24.502], [2.552, 0.716, 22.797], [1.506, 6.034, 22.957], [8.82, 4.211, 21.01], [4.179, 7.964, 18.622], [5.831, 3.863, 25.006], [3.749, 2.378, 20.056], [1.811, 6.461, 15.52], [4.089, 9.87, 20.258], [7.597, 6.091, 18.704], [6.66, 2.377, 24.086], [4.108, 6.234, 15.764], [2.545, 4.623, 14.937], [6.77, 1.207, 19.182], [1.279, 8.619, 18.795], [2.265, 2.263, 19.603], [3.75, -0.099, 14.358], [9.343, 8.208, 15.255], [3.714, 9.117, 15.166], [4.004, 4.642, 15.476], [5.073, 8.512, 15.398], [9.71, 4.135, 16.504], [6.202, 0.856, 17.698], [4.72, 0.708, 17.936], [7.182, 4.086, 19.469], [9.525, 4.09, 15.005], [4.106, 4.125, 16.92], [1.841, 0.868, 19.128], [0.415, 5.011, 16.866], [2.955, 9.603, 18.454], [3.035, 9.534, 16.52], [9.542, 8.944, 16.598], [6.821, 2.086, 17.014], [7.653, 2.685, 13.644], [7.931, 7.668, 15.225], [6.167, 6.554, 14.709], [10.43, 7.106, 15.183], [6.302, 6.187, 17.198]]}, "run_times": ["melt and quench of 2 cells with the learned potential PET-MAD, 64 runs (171 atoms): 2,041 to 5,690 s each on 4 vCPUs (AMD EPYC, Intel Xeon).", "r²SCAN relaxation, 128 runs (171 atoms): 149 to 889 s each on 16 vCPUs (AMD EPYC, Intel Xeon).", "HSE06 single point, 4 runs (171 atoms): 454 to 640 s each on 16 vCPUs (AMD EPYC, Intel Xeon)."]}